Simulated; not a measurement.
{"formula": "C12H8F2N2", "space_group": "P2_1/c", "property": "refractive index and optical absorption", "method": {"name": "r²SCAN+rVV10 by independent particles, moved to HSE06's gap, without excitons, local fields, phonons or spin–orbit coupling", "program": "dft", "known_error": "In our tests on three crystals of molecules or rare-gas atoms the refractive index was 6 to 9% too high, partly because their relaxed cells are denser than the measured ones."}, "notes": ["Local fields, which are strong in a molecule or a molecular ion, would lower the index most along its bonds, and can halve the birefringence.", "The onsets rest on HSE06's gap, which is too narrow in such crystals, and leave out excitons, which lower a real edge and so take back much of that error, or reverse it. In our two tests, that gap lay 0.3 and 0.4 eV above the measured edge of absorption.", "Coordinates of k are in the reciprocal axes of the conventional cell."], "caution": "Some of these results are doubtful; see the notes after them.", "structure": {"cell": {"a": 9.754, "b": 3.652, "c": 12.963, "beta": 95.8}, "sites": [["C", "4e", 0.1159, 0.1176, 0.337], ["C", "4e", 0.1506, 0.5233, 0.9369], ["C", "4e", 0.2115, 0.1244, 0.2653], ["C", "4e", 0.2852, 0.6498, 0.9615], ["C", "4e", 0.3446, 0.5072, 0.7924], ["C", "4e", 0.3825, 0.6435, 0.8912], ["H", "4e", 0.0123, 0.2202, 0.3183], ["H", "4e", 0.1834, 0.2342, 0.1882], ["H", "4e", 0.4193, 0.5053, 0.736], ["H", "4e", 0.4849, 0.749, 0.914], ["N", "4e", 0.0614, 0.5441, 0.0147], ["F", "4e", 0.3212, 0.7124, 0.5567]], "relaxed_in": "r²SCAN+rVV10", "starting_structure": "a measured one from the Crystallography Open Database"}, "values": {"refractive_index_at_long_wavelengths": 1.91, "electronic_permittivity": 3.64, "refractive_index_at_589_nm": 2.03, "refractive_index_at_589_nm_by_polarisation": {"along b": 1.58, "at 35° from c": 1.85, "at 29° from a": 2.55}, "birefringence_at_long_wavelengths": 0.726, "birefringence_at_589_nm": 0.964, "abbe_number": null, "onset_of_direct_absorption_at_1_per_μm_eV": 3.34, "onset_above_band_gap_eV": 0.83, "onset_of_direct_absorption_at_10_per_μm_eV": 3.4, "direct_absorption_at_589_nm_per_μm": 0, "efficiency_of_an_ideal_solar_cell_0.5_μm_thick_by_direct_absorption_percent": 2.1}, "ground_state": {"method": "r²SCAN+rVV10", "program": "dft", "energy_above_hull_meV_per_atom": 386, "magnetic_order": "none"}, "notes_on_the_results": {"notes": ["Every transition is moved up by 1.07 eV, which makes the least direct gap 3.00 eV, as in HSE06. The band gap in HSE06 is 2.51 eV, and without phonons nothing is absorbed between the two.", "The transition across r²SCAN+rVV10's least direct gap, at a point near k = (0, 0.45, 0), is forbidden or nearly so: its Kane energy 2|p|²/m is under 0.01 eV. The first transition at that point whose mean Kane energy is 1 eV or more lies 0.75 eV higher.", "Direct absorption that is under 1 per μm, but can still matter in a thick piece, begins at the least direct gap of 3.00 eV.", "Some polarisation reaches 1 per μm at 3.28 eV, and each has done so by 3.93 eV. But they don't all reach it at once until 4.15 eV.", "Up to 10 eV, the mean ε₂, smoothed by 0.1 eV, has 5 peaks, of which the lowest in energy and the most prominent are 11 at 3.7 eV, 1.8 at 4.2 eV, 6.2 at 6.7 eV and 3.2 at 7.5 eV.", "The mean index rises by 0.1339 from 656 to 486 nm, for an Abbe number of 7.7, which doesn't count, since with phonons the crystal would absorb some of that light across its indirect gap.", "Sunlight (AM1.5G) offers 6.1 mA/cm² above the band gap of 2.51 eV, of which a film 500 nm thick on a mirror, with no reflection at its front, absorbs 1.1 by direct transitions. With only the radiative loss of a perfect absorber with that gap, a film's efficiency would be 2.1%. With so indirect a gap a real film also absorbs with a phonon's help, as silicon does, and could be far more efficient.", "The remaining notes are on the crystal's structure and ground state.", "In our tests on crystals of molecules, so narrow a gap in r²SCAN+rVV10 was typically 25 to 40% narrower than HSE06's, which may itself be too narrow."]}, "run_times": {"this_property": ["HSE06 single point with band energies (48 atoms, 24 k-points, bands at 6 k-points): 33 s on 16 vCPUs (AMD EPYC).", "r²SCAN+rVV10 single point with independent-particle optics (48 atoms, 42 k-points, 194 bands, k·p interpolation between the k-points): 33 s on 16 vCPUs (Intel Xeon).", "r²SCAN+rVV10 single point with independent-particle optics (48 atoms, 42 k-points, 1 k-point for the optics, 62 empty bands): 18 s on 16 vCPUs (AMD EPYC).", "Together these used 22 vCPU-minutes."]}}